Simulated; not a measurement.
{"formula": "MoNiPt6", "space_group": "P4/mmm", "property": "electric field gradients and quadrupole couplings", "method": {"name": "r²SCAN", "program": "our DFT code", "known_error": "These runs use our DFT code's usual PAW data, as the ground state did."}, "notes": ["The gradients are for atoms at rest. Vzz is the tensor's principal value of largest size. A coupling is the size of eQVzz/h, for the isotope's tabulated quadrupole moment Q (Stone, IAEA, INDC(NDS)-0833, 2021). A site's number counts its element's sites in the structure's order.", "Spin–orbit coupling is left out, which can move the gradients at and beside Pt. In our tests it moved some heavy elements' by next to nothing, and Bi's in Bi₂Se₃ by over half.", "The remaining notes are on the crystal's structure and ground state.", "r²SCAN can give a metal moments that are too large, or that the real one lacks, and can choose the wrong order."], "caution": "Some of these results are doubtful; see the notes after them.", "values": {"sites": {"Mo": {"Vzz_1e21_V_per_m2": 0.96, "asymmetry": 0.11, "isotope": "95Mo", "quadrupole_coupling_size_MHz": 0.508, "highest_NQR_line_MHz": 0.152}, "Ni": {"Vzz_1e21_V_per_m2": -12.8, "asymmetry": 0.01, "isotope": "61Ni", "quadrupole_coupling_size_MHz": 50.0, "highest_NQR_line_MHz": 25.0}, "Pt1": {"Vzz_1e21_V_per_m2": -3.94, "asymmetry": 0.02, "Vzz_axis": "along c"}, "Pt2": {"Vzz_1e21_V_per_m2": -3.69, "asymmetry": 0.03, "Vzz_axis": "along c"}, "Pt3": {"Vzz_1e21_V_per_m2": -5.22, "asymmetry": 0.15, "Vzz_axis": "at right angles to c"}}}, "structure": {"cell": {"a": 3.902, "c": 7.769}, "sites": [["Mo", "1a", 0, 0, 0], ["Ni", "1b", 0, 0, 0.5], ["Pt", "1c", 0.5, 0.5, 0], ["Pt", "1d", 0.5, 0.5, 0.5], ["Pt", "4i", 0, 0.5, 0.249]], "relaxed_in": "r²SCAN", "starting_structure": "a calculated one from the Alexandria database"}, "ground_state": {"method": "r²SCAN", "program": "our DFT code", "energy_above_hull_meV_per_atom": 13, "magnetic_order": "ferrimagnetic"}, "notes_on_the_results": {"notes": ["By Löwdin's projections in our DFT code, Pt1's d orbitals hold 8.89 electrons, and dxy + dx²−y² − (dxz + dyz)/2 − dz² is −0.06, with z along the axis of Vzz; Pt2's d orbitals hold 8.99 electrons, and dxy + dx²−y² − (dxz + dyz)/2 − dz² is +0.08, with z along the axis of Vzz; Pt3's d orbitals hold 8.93 electrons, and dxy + dx²−y² − (dxz + dyz)/2 − dz² is +0.01, with z along the axis of Vzz. These counts move charge from anions to cations, so they compare only between sites with like neighbours, and to about 0.03 electron. A positive imbalance makes Vzz more positive, but uneven p orbitals, which aren't counted, often outweigh it.", "The gradient at Pt1, Pt2 and Pt3 is what is left of large parts that cancel.", "The gradient at Ni is less sure than the known error says. In our repeats of gradients over 0.3 × 10²¹ V/m² that passed our other checks, our DFT code's and VASP's sizes differed by over a quarter at 17 of 48 sites of Ni, against 4% of the sites of most other elements.", "At Mo and Ni, a coarser mesh of k-points may change the gradient by up to a quarter, or by 0.04 × 10²¹ V/m² where it is small.", "We haven't compared a gradient at Pt1, Pt2 and Pt3 with measurement, so the known error doesn't cover it.", "The gradients are those of the magnetic state, whose order, uneven filling of the orbitals or slight distortion can give a site a gradient or an asymmetry that the structure's symmetry forbids. Where it makes a site's atoms differ, the largest is given. Vzz runs from −5.22 to −4.93 at Pt3 and from −12.8 to −11.1 at Ni. An NQR line leaves out the hyperfine field of that order, which would split it."]}, "run_times": {"this_property": ["Our DFT code, r²SCAN single point with electric field gradients (16 atoms, 792 k-points, spin-polarised): 3.3 min on 16 vCPUs (Intel Xeon).", "Our DFT code, r²SCAN single point with electric field gradients on a coarser k-mesh as a check (16 atoms, 400 k-points, spin-polarised): 3.5 min on 16 vCPUs (Intel Xeon).", "Our DFT code, r²SCAN single point (16 atoms, 400 k-points, spin-polarised): 55 s on 16 vCPUs (AMD EPYC).", "Together these used 2.0 vCPU-hours."]}}